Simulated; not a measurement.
{"formula": "Ba3SrSn2", "space_group": "Ibam", "property": "Bader charges", "method": {"name": "r²SCAN, with Bader's analysis of the density", "program": "our DFT code", "known_error": "In our tests on over 100 crystals, our DFT code's and VASP's mean charges of an element differed by 0.01 e in the median, and by about 0.3 e at most, in perchlorates, where our DFT code's match a calculation with all the electrons."}, "notes": ["Sites are numbered by element in the order of the structure's list, and are given only where an element's atoms differ by 0.05 e or more.", "A Bader charge is not an oxidation state: in a salt it's usually smaller, and in an alloy it also counts how the atoms share the space.", "Our own script averages the atoms' charges, and gives any maximum of the density on a bond between two like atoms of a non-metal or metalloid to those atoms.", "The values leave out spin–orbit coupling.", "The remaining notes are on the crystal's structure and ground state.", "The ground state's two gaps alone don't show whether spin–orbit coupling has inverted the bands."], "caution": "The crystal's structure or ground state is in some doubt; see the notes after the results.", "values": {"mean_charges_e": {"Ba": 1.13, "Sr": 1.23, "Sn": -2.3}, "charges_of_unlike_sites_e": {"Ba1": 1.01, "Ba2": 1.18}, "mean_basin_volumes_Å3": {"Ba": 35.9, "Sr": 23.9, "Sn": 67.4}}, "structure": {"cell": {"a": 7.853, "b": 17.577, "c": 7.721}, "sites": [["Ba", "4a", 0, 0, 0.25], ["Ba", "8j", 0.2313, 0.3152, 0], ["Sr", "4b", 0.5, 0, 0.25], ["Sn", "8j", 0.2376, 0.6201, 0]], "relaxed_in": "r²SCAN", "starting_structure": "a calculated one from the Alexandria database"}, "ground_state": {"method": "r²SCAN", "program": "our DFT code", "energy_above_hull_meV_per_atom": 66, "magnetic_order": "none"}, "notes_on_the_results": {"notes": ["The remaining notes are on the crystal's structure and ground state.", "In r²SCAN, a gap as narrow as this crystal's is often half the real one, or less."]}, "run_times": {"this_property": ["Our DFT code, r²SCAN single point with Bader charges (12 atoms, 75 k-points): 32 s on 4 vCPUs (AMD EPYC)."]}}